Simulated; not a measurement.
{"formula": "BaCaTe2", "space_group": "I4_1/amd", "property": "refractive index and optical absorption", "method": {"name": "r²SCAN+rVV10 by independent particles, moved to HSE06's gap, without excitons, local fields, phonons or spin–orbit coupling", "program": "dft", "known_error": "In our tests on 54 crystals with direct gaps over 1.2 eV, it missed the refractive index measured below the gap by 3% on average, while Abbe numbers were about a quarter too high, and absorption near the edge was often only half the measured."}, "notes": ["If p, d or f levels of Te form a band edge, spin–orbit coupling mixes them, which can brighten a weak or forbidden transition, though not one that parity forbids.", "The onsets share the error of HSE06's gap. In our tests on 150 semiconductors to which it gave 1 to 4 eV, HSE06 missed the measured gap by 0.3 eV on average, and was up to about 1 eV too narrow in ionic ones.", "The remaining notes are on the crystal's structure and ground state.", "The gap in r²SCAN+rVV10 is typically 20 to 30% too narrow, by our tests.", "With spin–orbit coupling a gap in r²SCAN+rVV10 is usually too narrow, so it needn't be nearer the real one than the gap without."], "caution": "Some of these results are doubtful; see the notes after them.", "structure": {"origin_choice": 2, "cell": {"a": 6.753, "c": 13.287}, "sites": [["Ba", "4a", 0, 0.75, 0.125], ["Ca", "4b", 0, 0.25, 0.375], ["Te", "8e", 0, 0.25, 0.1376]], "relaxed_in": "r²SCAN+rVV10", "starting_structure": "a calculated one from the Alexandria database"}, "values": {"refractive_index_at_long_wavelengths": 2.38, "electronic_permittivity": 5.68, "refractive_index_at_589_nm": 2.58, "refractive_index_at_589_nm_by_polarisation": {"across c": 2.58, "along c": 2.59}, "birefringence_at_long_wavelengths": 0.004, "birefringence_at_589_nm": 0.014, "abbe_number": null, "onset_of_direct_absorption_at_1_per_μm_eV": 2.74, "onset_above_band_gap_eV": 0.43, "onset_of_direct_absorption_at_10_per_μm_eV": 3.11, "direct_absorption_at_589_nm_per_μm": 0, "efficiency_of_an_ideal_solar_cell_0.5_μm_thick_by_direct_absorption_percent": 6.8}, "ground_state": {"method": "r²SCAN+rVV10", "program": "dft", "energy_above_hull_meV_per_atom": 57, "magnetic_order": "none"}, "notes_on_the_results": {"notes": ["Every transition is moved up by 0.39 eV, which makes the least direct gap 2.31 eV, as in HSE06. That is also its band gap.", "The transition across r²SCAN+rVV10's least direct gap, at Γ, is forbidden or nearly so: its Kane energy 2|p|²/m is under 0.01 eV. The first transition at that point whose mean Kane energy is 1 eV or more lies 0.43 eV higher.", "Direct absorption that is under 1 per μm, but can still matter in a thick piece, begins at the least direct gap of 2.31 eV.", "The polarisations' onsets lie close together: their spread, from where one reaches 1 per μm to where all do, is 0.04 eV.", "Up to 9 eV, the mean ε₂, smoothed by 0.1 eV, has a peak of 9.0 at 6.1 eV.", "The mean index rises by 0.2125 from 656 to 486 nm, for an Abbe number of 7.5, which doesn't count, since the crystal absorbs at or near those wavelengths.", "Sunlight (AM1.5G) offers 8.8 mA/cm² above the band gap of 2.31 eV, of which a film 500 nm thick on a mirror, with no reflection at its front, absorbs 3.7. With only the radiative loss of a perfect absorber with that gap, a film's efficiency would be 6.8%.", "Spin–orbit coupling, which is left out, narrows the least direct gap by 0.30 eV, and may move the onsets by as much. The absorption at 589 nm could then be much stronger. A solar cell's efficiency could be far from this one.", "The remaining notes are on the crystal's structure and ground state.", "Another structure of this formula, one from Alexandria in space group R-3m, lies 31 meV per atom below the crystal."]}, "run_times": {"this_property": ["HSE06 single point (8 atoms, 32 k-points): 7 s on 16 vCPUs (AMD EPYC).", "r²SCAN+rVV10 single point with independent-particle optics (8 atoms, 75 k-points, 124 bands, k·p interpolation between the k-points): 62 s on 4 vCPUs (Intel Xeon).", "r²SCAN+rVV10 single point with independent-particle optics (8 atoms, 75 k-points, 1 k-point for the optics, 38 empty bands): 38 s on 4 vCPUs (Intel Xeon).", "Together these used 8.5 vCPU-minutes."]}}